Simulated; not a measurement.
{"formula": "Rb2TiSe3", "space_group": "Cmcm", "property": "Bader charges", "method": {"name": "r²SCAN+rVV10, with Bader's analysis of the density", "program": "our DFT code", "known_error": "In our tests on over 100 crystals, our DFT code's and VASP's mean charges of an element differed by 0.01 e in the median, and by about 0.3 e at most, in perchlorates, where our DFT code's match a calculation with all the electrons."}, "notes": ["A Bader charge is not an oxidation state: in a salt it's usually smaller, and in an alloy it also counts how the atoms share the space.", "Our own script averages the atoms' charges, and gives any maximum of the density on a bond between two like atoms of a non-metal or metalloid to those atoms."], "caution": "The crystal's structure or ground state is in some doubt; see the notes after the results.", "values": {"mean_charges_e": {"Rb": 0.81, "Ti": 1.7, "Se": -1.11}, "mean_basin_volumes_Å3": {"Rb": 29.1, "Ti": 10.5, "Se": 40.0}}, "structure": {"cell": {"a": 12.277, "b": 9.053, "c": 6.788}, "sites": [["Rb", "8g", 0.1535, 0.1671, 0.25], ["Ti", "4c", 0, 0.5827, 0.25], ["Se", "4c", 0, 0.8419, 0.25], ["Se", "8e", 0.3608, 0, 0]], "relaxed_in": "r²SCAN+rVV10", "starting_structure": "a calculated one from the Alexandria database"}, "ground_state": {"method": "r²SCAN+rVV10", "program": "our DFT code", "energy_above_hull_meV_per_atom": 0, "magnetic_order": "none"}, "notes_on_the_results": {"notes": ["The remaining notes are on the crystal's structure and ground state.", "The crystal's relaxation began in space group C2/c with 12 atoms in the primitive cell, and ended within 0.03 Å of the higher symmetry of space group Cmcm.", "At its size, the gap in r²SCAN+rVV10 is typically 20 to 40% too narrow, by our tests, and can be under half the real one."]}, "run_times": {"this_property": ["Our DFT code, r²SCAN+rVV10 single point with Bader charges (12 atoms, 105 k-points): 10 s on 16 vCPUs (AMD EPYC)."]}}